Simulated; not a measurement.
{"formula": "CoSb2O6", "space_group": "P-31m", "property": "electric field gradients and quadrupole couplings", "method": {"name": "r²SCAN+U (U = 2.3 eV on Co)", "program": "dft", "known_error": "In our tests on 74 crystals, none a known magnet or with a U, 83 quadrupole couplings lay typically 10% from the measured ones, but small ones can be far off, and in four salts with nearly degenerate d orbitals Fe's Mössbauer splittings were mostly 1.6 to 3 times too large."}, "notes": ["The gradients are for atoms at rest. Vzz is the tensor's principal value of largest size. A coupling is the size of eQVzz/h, for the isotope's tabulated quadrupole moment Q (Stone, IAEA, INDC(NDS)-0833, 2021).", "Spin–orbit coupling is left out, which can move the gradients at and beside Sb. In our tests it moved some heavy elements' by next to nothing, and Bi's in Bi₂Se₃ by over half.", "The gradients are those of the magnetic state, whose order, uneven filling of the orbitals or slight distortion can give a site a gradient or an asymmetry that the structure's symmetry forbids. Where it makes a site's atoms differ, the largest is given. An NQR line leaves out the hyperfine field of that order, which would split it.", "The remaining notes are on the crystal's structure and ground state.", "In our tests on oxides, the gap in r²SCAN with a U missed measured ones by 0.5 eV on average, and was about as often too wide as too narrow.", "r²SCAN+U can choose the wrong magnetic order, or give one to a crystal that really has none."], "caution": "The crystal's structure or ground state is in some doubt; see the notes after the results.", "values": {"sites": {"Co": {"Vzz_1e21_V_per_m2": 8.53, "asymmetry": 0.0, "isotope": "59Co", "quadrupole_coupling_size_MHz": 86.6, "highest_NQR_line_MHz": 18.6}, "Sb": {"Vzz_1e21_V_per_m2": 6.24, "asymmetry": 0.0, "Vzz_axis": "along c", "isotope": "121Sb", "quadrupole_coupling_size_MHz": 82.0, "highest_NQR_line_MHz": 24.6}, "O": {"Vzz_1e21_V_per_m2": -11.3, "asymmetry": 0.31, "isotope": "17O", "quadrupole_coupling_size_MHz": 7.01, "highest_NQR_line_MHz": 2.06}}}, "structure": {"cell": {"a": 5.193, "c": 4.481}, "sites": [["Co", "1a", 0, 0, 0], ["Sb", "2d", "1/3", "2/3", 0.5], ["O", "6k", 0.3516, 0, 0.263]], "relaxed_in": "r²SCAN+U (U = 2.3 eV on Co)", "starting_structure": "a calculated one from the Open Quantum Materials Database"}, "ground_state": {"method": "r²SCAN+U", "program": "dft", "energy_above_hull_meV_per_atom": 82, "magnetic_order": "antiferromagnetic"}, "notes_on_the_results": {"notes": ["By Löwdin's projections, Sb's p orbital along the axis of Vzz holds 0.58 electrons, and the two across it 0.59 each on average. These counts move charge from anions to cations, so they compare only between sites with like neighbours, and to about 0.03 electron. In our tests an imbalance of under 0.2 electron followed the gradient poorly.", "The remaining notes are on the crystal's structure and ground state.", "The crystal lies 82 meV per atom above another structure of this formula, a measured one (COD 1530639) in space group P4_2/mnm.", "The electrons with a U may settle in several states, and this is the lowest that a search found in this cell."]}, "run_times": {"this_property": ["r²SCAN+U single point with electric field gradients (18 atoms, 245 k-points, spin-polarised): 10 s on 16 vCPUs (AMD EPYC).", "r²SCAN+U single point (18 atoms, 245 k-points, spin-polarised): 13 s on 16 vCPUs (AMD EPYC).", "Together these used 6.1 vCPU-minutes."]}}